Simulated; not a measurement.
{"formula": "MnFeAlB2", "space_group": "Amm2", "property": "magnetic ground state among collinear orders", "method": {"name": "r²SCAN", "program": "dft", "known_error": "On metals of V to Ni other than oxides and halides in our tests, it told rightly whether a magnet has a net moment or is an antiferromagnet in 82 of 96, made strong magnets' net moments 14% too large on average, and gave moments to 13 of 22 that have no magnetic order. Its competing phases and elements may have used any of our builds. Put on one zero, their energies agreed within 0.13 meV per atom in nine of ten, but about one magnetic run in fifty ended in another state."}, "notes": ["The moments are spins alone, and a site's is that within a sphere whose radius is about 0.4 of its atom's shortest bond.", "r²SCAN puts the magnetic metals Cr, Fe and Co too low in energy beside many of their compounds, so one that has been made can seem unstable, most of all where that element is among its competing phases.", "Plain r²SCAN's moments in the antiferromagnetic metals that we tested were about right where the measured ones are large, but 1 to 2 μB too high where those are about 2 μB or less. Plain r²SCAN also gives moments, small or large, to many metals that have no magnetic order."], "caution": "Some of these results are doubtful; see the notes after them.", "values": {"magnetic_order": "antiferromagnetic", "kind_of_order_is_decided_in_this_method": true, "net_moment_μB_per_formula_unit": 0.0, "site_moments_μB": {"Mn": [1.75, -1.75], "Fe": [1.78, -1.78]}, "list_of_orders": [{"order": "the ground state's order (spins opposed in none of the Fe–Mn pairs at 2.72 Å, all of the Mn–Mn pairs at 2.84 Å and none of the Fe–Mn pairs at 3.25 Å)", "energy_meV_per_magnetic_atom": -90}, {"order": "spins opposed in none of the Fe–Mn pairs at 2.72 Å, all of the Mn–Mn pairs at 2.84 Å and all of the Fe–Mn pairs at 3.25 Å", "energy_meV_per_magnetic_atom": -46}, {"order": "parallel spins (0.6 μB on Mn)", "energy_meV_per_magnetic_atom": 0}, {"order": "spins opposed in all of the Fe–Mn pairs at 2.72 Å, all of the Mn–Mn pairs at 2.84 Å and all of the Fe–Mn pairs at 3.25 Å", "energy_meV_per_magnetic_atom": 41}, {"order": "Fe opposed to Mn (spins opposed in all of the Fe–Mn pairs at 2.72 Å, none of the Mn–Mn pairs at 2.84 Å and all of the Fe–Mn pairs at 3.25 Å)", "energy_meV_per_magnetic_atom": 78}]}, "structure": {"cell": {"a": 2.837, "b": 2.922, "c": 11.085}, "sites": [["Mn", "2a", 0, 0, 0], ["Fe", "2a", 0, 0, 0.2928], ["Al", "2b", 0.5, 0, 0.6475], ["B", "2b", 0.5, 0, 0.441], ["B", "2b", 0.5, 0, 0.8537]], "relaxed_in": "r²SCAN", "starting_structure": "a calculated one from the Open Quantum Materials Database"}, "ground_state": {"method": "r²SCAN", "program": "dft", "energy_above_hull_meV_per_atom": 3}, "notes_on_the_results": {"notes": ["By their coarse meshes of k-points, the list's energies can be several meV off.", "Spins are parallel out to 2.72 Å, and opposed in all of the Fe–Fe pairs at 2.84 Å and in all of the Mn–Mn pairs at 2.84 Å. The spins form alternating (100) layers, 2.8 Å apart.", "This is the lowest state found from 26 collinear starts. The list's distances and energies, per Mn or Fe atom, are from rougher runs with fewer k-points, on one structure close to the final one. With the two compared states relaxed and with the full k-points, this state lies 71 meV per Mn or Fe atom below parallel spins. The list leaves out further states, from +42 up."]}}